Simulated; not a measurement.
{"formula": "LaCuAl11", "space_group": "C2/m", "property": "Bader charges", "method": {"name": "r²SCAN, with Bader's analysis of the density", "program": "our DFT code", "known_error": "In our tests on over 100 crystals, our DFT code's and VASP's mean charges of an element differed by 0.01 e in the median, and by about 0.3 e at most, in perchlorates, where our DFT code's match a calculation with all the electrons."}, "notes": ["Sites are numbered by element in the order of the structure's list, and are given only where an element's atoms differ by 0.05 e or more.", "A Bader charge is not an oxidation state: in a salt it's usually smaller, and in an alloy it also counts how the atoms share the space.", "Our own script averages the atoms' charges, and gives any maximum of the density on a bond between two like atoms of a non-metal or metalloid to those atoms.", "Electrons between the atoms, as in an electride, count as an atom's unless the density has a maximum there."], "values": {"mean_charges_e": {"La": 1.28, "Cu": -1.43, "Al": 0.01}, "charges_of_unlike_sites_e": {"Al1": -0.03, "Al2": -0.14, "Al3": -0.04, "Al4": 0.16}, "mean_basin_volumes_Å3": {"La": 22.4, "Cu": 19.5, "Al": 16.6}}, "structure": {"cell": {"a": 5.244, "b": 12.776, "c": 7.101, "beta": 109.72}, "sites": [["La", "2a", 0, 0, 0], ["Cu", "2d", 0, 0.5, 0.5], ["Al", "2c", 0, 0, 0.5], ["Al", "4e", 0.25, 0.25, 0], ["Al", "8j", 0.1077, 0.3904, 0.2319], ["Al", "8j", 0.1738, 0.1772, 0.3569]], "relaxed_in": "r²SCAN", "starting_structure": "a calculated one from the Alexandria database"}, "ground_state": {"method": "r²SCAN", "program": "our DFT code", "energy_above_hull_meV_per_atom": 42, "magnetic_order": "none"}, "run_times": {"this_property": ["Our DFT code, r²SCAN single point with Bader charges (13 atoms, 450 k-points): 21 s on 16 vCPUs (AMD EPYC)."]}}